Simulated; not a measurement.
{"series": "Single impacts of C at 25 eV on a rearranged form of bare β-Si₃N₄(0001), along the normal", "what_changes": "the aim", "about": "These values are gathered from the members' own records, and the series may have further members that aren't given here. A pair of members is compared in the methods that have both. The methods disagree on it if two put it in opposite orders, each by more than any stated margin, and it's otherwise too close to tell if one is within that margin. Signs are counted likewise. A percentage is null where the mean size is within the margin. Agreement between methods doesn't show that they're right.", "quantities": [{"quantity": "the projectile's greatest depth beneath the host's highest atom, in Å", "methods_and_checks": ["Each value is from one trajectory of a neutral atom into a slab at rest, by Born–Oppenheimer dynamics in VASP in the functional that is named. It hasn't been checked against measurements."], "members": [{"member": "a point 0.1 Å from the highest Si atom", "note": "Its own record lists a doubt.", "r²SCAN": -0.38}, {"member": "point 1 of an evenly scattered sequence", "note": "Its own record lists a doubt.", "r²SCAN": 0.89}]}, {"quantity": "the greatest kinetic energy of any of the slab's atoms, in eV", "methods_and_checks": ["Each value is from one trajectory of a neutral atom into a slab at rest, by Born–Oppenheimer dynamics in VASP in the functional that is named. It hasn't been checked against measurements."], "members": [{"member": "a point 0.1 Å from the highest Si atom", "note": "Its own record lists a doubt.", "r²SCAN": 16.75}, {"member": "point 1 of an evenly scattered sequence", "note": "Its own record lists a doubt.", "r²SCAN": 13.4}]}, {"quantity": "the potential energy at the step with the greatest force on the projectile, in eV", "methods_and_checks": ["Single points in VASP on structures from one r²SCAN trajectory for each member, counted from the slab at rest and the projectile far away. All the methods share those structures, and what an impact leaves is partly chance, so their agreement doesn't make a jump between members a trend. No such energy has been checked against a measurement."], "members": [{"member": "a point 0.1 Å from the highest Si atom", "note": "Its own record lists a doubt.", "r²SCAN": 17.83, "r²SCAN+rVV10": 17.74, "PBEsol": 16.69, "RPBE": 17.84}, {"member": "point 1 of an evenly scattered sequence", "note": "Its own record lists a doubt.", "r²SCAN": 16.37, "r²SCAN+rVV10": 16.25, "PBEsol": 15.15, "RPBE": 16.44}], "agreement": {"margin": 0.2, "all methods": {"on_each_member's_sign": {"agree": 2, "disagree": 0}, "on_each_pair's_order": {"agree": 1, "disagree": 0}}, "r²SCAN+rVV10 against r²SCAN": {"on_each_member's_sign": {"agree": 2, "disagree": 0}, "on_each_pair's_order": {"agree": 1, "disagree": 0}, "mean_difference": -0.105, "mean_absolute_difference_as_percent_of_the_mean_size": 0.6, "mean_absolute_difference_in_changes_between_members_as_percent_of_their_mean_size": 2.1}, "PBEsol against r²SCAN": {"on_each_member's_sign": {"agree": 2, "disagree": 0}, "on_each_pair's_order": {"agree": 1, "disagree": 0}, "mean_difference": -1.18, "mean_absolute_difference_as_percent_of_the_mean_size": 6.9, "mean_absolute_difference_in_changes_between_members_as_percent_of_their_mean_size": 5.5}, "RPBE against r²SCAN": {"on_each_member's_sign": {"agree": 2, "disagree": 0}, "on_each_pair's_order": {"agree": 1, "disagree": 0}, "mean_difference": 0.04, "mean_absolute_difference_as_percent_of_the_mean_size": 0.2, "mean_absolute_difference_in_changes_between_members_as_percent_of_their_mean_size": 4.1}}}]}